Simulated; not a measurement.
{"fragment": "Cl", "formula": "Cl", "covered_by": "I*, 8 in the cell, or 5.9 a nm²", "face": "C54-TiSi₂(111)", "about": "Part of a network of reactions for the thermal atomic layer deposition of TiSi2 on itself. The slab was cut from the crystal at rev-vdW-DF2's lattice (a = 4.805, b = 8.267, c = 8.541 Å), and is 6.9 Å thick, with its lowest 42% of atoms held and Si outermost. In rev-vdW-DF2 it had the lowest surface energy of 26 endings of 9 low-index faces that aren't polar, each in its smallest cell, at chemical potentials midway between those of the film's equilibria with its two neighbouring solids. In rev-vdW-DF2's tests of this slab with Cl, CO and an adatom, a finer k-mesh than the energies' moved an energy of adsorption by up to 0.01 eV (1.1%), a wider cell (where the site was the same) by 0.006 eV (0.5%), and more held layers by 0.04 eV (3.5%), where the percentages are of those energies' mean size. The film is taken to be this form of the crystal, though it may grow in another, or be amorphous.", "method": "Plane-wave PAW DFT in our DFT code. rev-vdW-DF2 made the structures and vibrations, from starts that learned potentials proposed, and r²SCAN+rVV10, optB88-vdW and RPBE are single points on those structures. optB88-vdW is close kin to rev-vdW-DF2, so their agreement shows little. RPBE has no dispersion, so it binds large fragments too weakly, to the slab and to each other. A star marks what is adsorbed. Energies are electronic, with no zero-point energy unless they say so. PET-MAD ran with D3 dispersion. The slab is Ti24Si48, with its lowest 30 atoms held, in a cell of 1.36 nm² by 22.5 Å, with a dipole correction. Its k-mesh is 2×2 shifted for structures and 3×3 for energies, which are extrapolated from a Gaussian smearing of 0.2 eV. Each energy had a search for lower electronic states. rev-vdW-DF2's also tested for a magnet, and the other methods have spin only where it found one. In a bond or a structure the slab's atoms are marked (s) and the layer's (l), and z is from the slab's highest atom under the layer alone. Atoms count as bonded within 1.22 times the sum of their covalent radii plus 0.1 Å, and hollows of different stacking aren't told apart. Wavenumbers are with the slab held still, so by the reduced mass the stretch of a bond to one of its atoms is too low, by up to about half where that atom is much the lighter. The layer is held still too, so the stretch of a heavy atom's bond to one of its light atoms can be several times too low. The layer's copies are spectators, and whatever the equation names is added to them. Every structure has that same count, which stay whole on the slab but are arranged anew, and its energy is taken against the layer alone, as its own search arranged it, which needn't be the lowest way. What is added can squeeze the spectators into the rest of a small cell, which can cost more than on a wide face at this coverage. Only a metal atom that is added, bare or in a complex, may bond to spectators, and not if one of its ligands is their like. Any other bond to one counts as another species, and so as another step. Whether such a layer would form, or last at a process's temperature, isn't tested here.", "the_layer_alone_in_rev-vdW-DF2": {"copies_by_their_bonds": {"I to 1 Si and 1 Ti": 6, "I to 1 Si": 2}}, "known_errors": ["Against 9 binding energies of H, O and small molecules on Ru, Rh and Ir, derived from measurements, the mean absolute error was 0.33 eV (29% of the mean size) in rev-vdW-DF2, 0.49 (43%) in r²SCAN+rVV10, 0.33 (29%) in optB88-vdW and 0.29 (25%) in RPBE. In rev-vdW-DF2, all of them were too strong. RPBE's error is mostly that of NH₃ and two alkanes, which it binds too weakly or not at all. In rev-vdW-DF2, 7 differences between them of over 0.2 eV (0.61 on average) were 25% off, and 100% had the right sign. So rev-vdW-DF2 missed our pass mark (0.2 eV and 25%, with differences under 50% off and 85% right in sign). Trends between faces are barely tested. No measured case had a halogen, a precursor or a large ligand, or was on Mo or a compound.", "That check is of clean faces. Among spectators only two values were checked, water's binding among O on Ru and CO's barrier to burning among O on Rh (with 0.44 of a layer, against the measured 0.5), and the mean absolute error was 0.18 eV (20% of the mean size) in rev-vdW-DF2, 0.33 (37%) in r²SCAN+rVV10, 0.18 (21%) in optB88-vdW and 0.27 (30%) in RPBE. These are too few for a pass.", "A lower arrangement may exist. A fragment that is no step's reactant has seldom had such a start.", "Of 161 random states and tops on covered faces, a search twice as long from another seed found one lower by over 0.1 eV for 29 (18%), by 1.12 eV at most, and only a higher one for 25. It found one for 1 of the 2 that had none.", "In 14 random cases with no spin in the narrower cells, VASP's r²SCAN+rVV10 gave the saddles' heights over their two ends within 0.008 eV of this program's on average (1.0% of their mean size), and 0.04 eV at worst."], "search": "The learned potential PET-MAD relaxed 124 starts, and then 64 changes to the lowest. Some were set aside, as it bonded to a spectator (11 starts). Another learned potential relaxed the lowest again. DFT relaxed 5 of the proposed structures.", "reaction": "Cl(g) → Cl*", "its_energy_eV": {"covered": {"rev-vdW-DF2": -3.31, "r²SCAN+rVV10": -3.24, "optB88-vdW": -3.2, "RPBE": -2.4, "range": "0.91 eV, 30% of their mean size (0.11 eV without RPBE)", "signs": "agree"}, "clean": {"rev-vdW-DF2": -3.3, "r²SCAN+rVV10": -3.32, "optB88-vdW": -3.25, "RPBE": -2.87}}, "rise_from_the_clean_face_eV": {"rev-vdW-DF2": -0.02, "r²SCAN+rVV10": 0.08, "optB88-vdW": 0.05, "RPBE": 0.47, "range": "0.49 eV, 316% of their mean size (0.10 eV without RPBE)", "signs": "too near zero to tell"}, "in_rev-vdW-DF2": {"bonded": "Cl to 1 Si", "bonded_on_the_clean_face": "Cl to 1 Si and 1 Ti", "bonds_to_the_slab_Å": {"Cl1–Si(s)": [2.11]}, "bader_charge_e": -0.74, "work_function_eV": {"the_layer_alone": 4.99, "with_it": 4.92}, "to_the_nearest_spectators_Å": ["Cl1–I(l) 3.56", "Cl1–I(l) 3.61", "Cl1–I(l) 3.64"], "structure_Å": "Cl1 0.00 0.00 1.91; Si(s) -0.71 0.49 -0.01; I(l) -1.56 2.98 0.76; I(l) -3.37 -1.26 1.64; I(l) 2.21 2.80 1.20"}, "notes_on_the_results": {"doubts": ["Cl*, with the layer, moves an atom of the slab by about 1.15 Å, so it doesn't simply lie on the face as that was cut."]}, "run_times": ["a search for a fragment's layers with the learned potential PET-MAD (90 atoms): 1,979 s on 16 vCPUs (AMD EPYC).", "anneals by molecular dynamics, and relaxations with a learned potential, and not DFT (80 atoms): 102 s on one shared H100.", "relaxations with a learned potential, and not DFT, 2 runs (80 to 81 atoms): 1 s each on one shared H100.", "rev-vdW-DF2 relaxation of a slab in our DFT code, 10 runs (80 to 81 atoms): 59 to 208 s each on 16 vCPUs (AMD EPYC, Intel Xeon).", "rev-vdW-DF2 single point on a slab in our DFT code, with a search for lower electronic states, 3 runs (80 to 81 atoms): 39 to 300 s each on 16 vCPUs (AMD EPYC, Intel Xeon).", "a search for a fragment's poses with the learned potential PET-MAD (73 atoms): 40 s on 16 vCPUs (AMD EPYC).", "a search for a fragment's poses among spectators with the learned potential PET-MAD (81 atoms): 381 s on 16 vCPUs (AMD EPYC).", "r²SCAN+rVV10 single point on a slab in our DFT code, with a search for lower electronic states, 2 runs (80 to 81 atoms): 140 to 153 s each on 16 vCPUs (AMD EPYC).", "optB88-vdW single point on a slab in our DFT code, with a search for lower electronic states, 2 runs (80 to 81 atoms): 51 to 99 s each on 16 vCPUs (AMD EPYC, Intel Xeon).", "RPBE single point on a slab in our DFT code, with a search for lower electronic states, 2 runs (80 to 81 atoms): 46 to 87 s each on 16 vCPUs (AMD EPYC, Intel Xeon).", "rev-vdW-DF2 force constants of an adsorbate by finite differences in our DFT code (81 atoms): 60 s on 16 vCPUs (AMD EPYC)."]}